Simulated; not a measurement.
{"title": "Selective deposition: binding and first reactions of Et₂S [diethyl sulfide] on bare W(110)", "notation": "A star marks what is bound to the surface.", "series": [{"series": "Selective deposition: Et₂S [diethyl sulfide] on each surface", "what_changes": "the surface"}, {"series": "Selective deposition: each inhibitor on bare W(110)", "what_changes": "the inhibitor"}], "method": {"slab": "The slab was cut from the bulk crystal, with 4 atomic layers. The lowest 2 are held at the bulk's places. For this record DFT relaxed all but the 32 held atoms of the slab's 64 (W₆₄), in a periodic cell of 10.95 by 10.95 Å at 109° (1.13 nm²) that is 27.5 Å high.", "dft": "Plane-wave PAW DFT, with a cutoff of 510 eV (around which the plane waves fade out), a 3×3 mesh of k-points centred on Γ, Gaussian smearing of 0.2 eV and a dipole correction. Each gas is one molecule in a box, at the same cutoff. Structures were converged on r²SCAN+rVV10's own forces, to 0.03 eV/Å unless a doubt says otherwise, by our optimiser, in which a learned potential only chooses the next point. Each energy is then a single point with a search for lower electronic states, magnetic ones included. The values in optB88-vdW, rev-vdW-DF2 and RPBE are such single points on r²SCAN+rVV10's structures, and not those methods' own minima or saddles. RPBE has no dispersion term, so can put a state that dispersion binds, as it does a large adsorbed molecule, far too high.", "search_for_poses": "Poses of the whole molecule were proposed by the learned potential PET-MAD-S 1.6.0 and another learned potential, from 240 starts and by brief heating. DFT relaxed 5 of the lowest. The bound state is the lowest that stayed whole, of those and of the reactions' own starts, and a lower one may exist.", "search_for_reactions": "The sorts of reaction were chosen by rule, from the molecule's groups and the face's sites. Each was searched with the potential PET-MAD (PET-MAD-S 1.6, learned from r²SCAN without spin), with D3(BJ) added, from many docked starts at a few sites of each kind and from the lowest poses, by climbing from half-made bonds and by driving them. DFT followed the likeliest paths of the likeliest sorts, going by their tops and by how firmly their products are held. A product is its own path's, and a lower one may lie at another site. A saddle has a negative curvature in DFT, and was followed down on both sides. No barrier was searched for between the gas, the bound state and a path's own start. A lower path, or another reaction altogether, may exist.", "warnings": "The optimiser's points go through the program's interface for dynamics, which can warn of a trajectory's energy whenever the search jumps to an unrelated structure. A real change of electronic state at a given structure shows against its single point, and is then listed as a doubt.", "states": "All of these are r²SCAN+rVV10's, unless a key names another method. An atom's number is its place in the cell, and a bonded neighbour is any atom within about 1.3 times the sum of the covalent radii, which at a saddle can be a mere contact. Energies count from the surface before the step, with any arriving gas far away. An imaginary wavenumber is from DFT's curvature along a direction that the optimiser's model gave, so its size is a lower limit. Where a molecule has no bound empty level, its LUMO is a state of its box. A d band's centre is taken from 10 eV below the Fermi level to 5 eV above. The dipole is the whole cell's, and is positive where its positive end is on top. Lists of vibrations hold the other atoms still, and so can give a smaller imaginary one. Positions are those of the molecule and the atoms that hold it, with the vacuum along +z."}, "known_errors": ["This method's transition states missed our check against measurements: r²SCAN+rVV10 put 18 of 19, mostly of small molecules on silicon and metals, lower against the gas than experiments do, and was off by 0.38 eV on average (76% of their mean size, or 3.7 decades in a rate at 250 °C), and rev-vdW-DF2 by 0.30 eV (59%). A second check judged r²SCAN+rVV10's mean errors by pass marks that we fixed beforehand. Its measurements are mostly of small molecules, and its desorptions mostly of weakly bound ones, near 200 K. The 55 free-energy barriers to desorption from metals were 22% off, mostly too high, which passes, but is no better than guessing one value for all (rev-vdW-DF2 was 30% off, mostly too low, and misses). Without Au and Ag r²SCAN+rVV10's error is 32%, which would miss. The 31 on bare oxides and graphite were 18% off, which passes (rev-vdW-DF2 was 29% off, and misses). The 20 prefactors of desorption were 1.5 decades off, mostly too high, which only just passes, but is no better than guessing one value for all. The 16 free-energy barriers to a first reaction on metals were 26% off, mostly too low, which misses (rev-vdW-DF2 was 26% off, mostly too low, and misses). The 14 free-energy barriers to a layer's decomposition on metals were 51% off, mostly too high, which misses, and is no better than guessing one value for all (rev-vdW-DF2 was 50% off, and misses). The worst was four times too high, in a perfect layer that left its fragments no free site, and 3 more layers gave no value. The 10 chances that a precursor reacts at a collision were 4.2 decades off, too high in 8, which misses, and is no better than guessing one value for all (rev-vdW-DF2 was 4.0 decades off, too high in 8, and misses). About half of those references are our estimates from the dose that saturates a face, whereas the calculation is for its best site. The 12 chances that H₂ or CH₄ reacts at a collision with a metal were 1.6 decades off, too high in 12, which passes (rev-vdW-DF2 was 1.0 decades off, too high in 10, and passes). The 43 full layers' densities were 27% off, which misses. On metals the outcome was right for 42 of 43 molecules that react on heating, and 18 of 27 that leave whole, which misses. Another 5 of its slowest cases hadn't ended. No rate was checked for a precursor of Mo, Ru or Hf, on a native oxide, or for any precursor on a layer.", "In r²SCAN+rVV10, 39 bound states moved by 0.02 eV on average (1% of the binding), and by 0.2 eV at most. The tops of 34 fastest reactions moved by 0.11 eV (11% of the barrier): four were lower by 0.1 to 0.5 eV, and three were higher, the worst by 0.8 and 1.2 eV. Once a slower reaction's top fell by 0.5 eV, which made it the fastest. Both searches share their potentials and their rules for sites, so they can miss the same path.", "Outside the rates, energies are electronic ones, extrapolated to no smearing, with no zero-point, thermal or entropy terms and no spin–orbit coupling. They hold for this slab and coverage, and the slab's size wasn't varied for this case.", "The face is one ideal slab, without steps, defects or impurities other than any that its description names, and it carries one such molecule in each cell.", "These are calculated steps on ideal slabs, and no forecast of whether or where a film grows, even where the methods agree. A rule that we built on such steps called 22 of 50 published cases of selective deposition rightly (44%), where always saying “no selectivity” gets 25."], "binding": {"value": {"quantity": "adsorption energy, which is negative where it binds. With its sign turned it's the barrier to desorption, if none lies in the way of adsorption", "eV": {"r²SCAN+rVV10": -2.49, "optB88-vdW": -2.11, "rev-vdW-DF2": -2.16, "RPBE": -1.01}, "agreement": "The slab's 3 methods with dispersion agree on the sign, and span 0.38 eV, or 15% of r²SCAN+rVV10's value. RPBE, without dispersion, has the same sign as r²SCAN+rVV10."}, "relaxed_poses_above_the_lowest_in_r²SCAN+rVV10_eV": "0.00, 0.02, 0.06, 0.08, 0.09. These are the relaxations' own energies, before any search for a lower magnetic state.", "held_by": "2 bonds between its S and the face's W", "shortest_distances_Å": {"its S to the face's W": 2.43}, "states": {"the surface alone": {"bonded_neighbours_Å": {"W55": "10 W at 2.68 to 3.16", "W59": "10 W at 2.68 to 3.16"}, "bader_charges_e": {"W55": -0.06, "W59": -0.06}, "work_function_eV": 4.99, "d_band_centres_from_the_fermi_level_eV": {"W55": -0.2, "W59": -0.2}, "dipole_e_Å": 0.06}, "the free molecule": {"bonded_neighbours_Å": {"S67": "C66 1.81, C68 1.81"}, "bader_charges_e": {"S67": -0.04}, "homo_lumo_gap_eV": {"r²SCAN+rVV10": 5.05}}, "the bound molecule": {"bonded_neighbours_Å": {"W55": "S67 2.43, 10 W at 2.71 to 3.19", "W59": "S67 2.43, 10 W at 2.71 to 3.19", "S67": "C66 1.84, C68 1.84, W55 2.43, W59 2.43"}, "bader_charges_e": {"W55": 0.15, "W59": 0.15, "S67": -0.3, "sum over the atoms from the gas": -0.19}, "work_function_eV": 3.73, "dipole_e_Å": 0.84}}, "vibrations": {"method": "r²SCAN+rVV10, harmonic, with imaginary wavenumbers written as negative", "moving_atoms": "C4H10S", "zero_point_energy_less_the_reactants_eV": 0.0, "wavenumbers_per_cm": [3100, 3099, 3084, 3081, 3066, 3064, 3001, 3001, 2974, 2971, 1478, 1475, 1470, 1470, 1425, 1418, 1395, 1393, 1272, 1250, 1245, 1240, 1064, 1055, 1048, 1005, 974, 972, 757, 730, 620, 592, 389, 383, 285, 241, 205, 205, 170, 159, 119, 76, 68, 62, 40]}, "positions_Å": "W55 4.53 10.35 12.71; W59 7.33 10.30 12.71; C65 4.55 12.02 16.46; C66 5.92 11.73 15.88; S67 5.93 10.33 14.69; C68 5.95 8.93 15.89; C69 7.32 8.65 16.46; H70 4.60 12.89 17.10; H71 4.16 11.18 17.04; H72 3.83 12.22 15.66; H73 6.29 12.58 15.30; H74 6.66 11.49 16.64; H75 5.57 8.08 15.32; H76 5.21 9.18 16.65; H77 7.71 9.50 17.04; H78 7.27 7.78 17.12; H79 8.04 8.44 15.66"}, "reactions": [{"sort": "scission of one of its C–H bonds", "equation": "Et₂S → C₄H₉S* + H*, by C–H scission", "reacting_bonds": {"where_the_path's_search_began": "at a C bonded to one C and three H, over one W atom", "bonds_to_break": ["C65–H71"], "pairs_that_the_search_drew_together": ["H71–W64", "C65–W64"]}, "outcome": "One saddle was found on the path. The product has a lower form, which a learned potential found and DFT relaxed, and the way to it wasn't calculated. The reaction energy is that form's.", "values": [{"quantity": "barrier, from the bound molecule to the highest saddle", "eV": {"r²SCAN+rVV10": 0.62, "optB88-vdW": 0.74, "rev-vdW-DF2": 0.64, "RPBE": 0.85}, "agreement": "The slab's 3 methods with dispersion span 0.12 eV, or 19% of r²SCAN+rVV10's value."}, {"quantity": "energy of the highest saddle, from the reactants apart", "eV": {"r²SCAN+rVV10": -1.87, "optB88-vdW": -1.37, "rev-vdW-DF2": -1.52, "RPBE": -0.16}, "agreement": "The slab's 3 methods with dispersion agree on the sign, and span 0.50 eV, or 27% of r²SCAN+rVV10's value. RPBE, without dispersion, has the same sign as r²SCAN+rVV10."}, {"quantity": "reaction energy with all the products on the surface, from the reactants apart", "eV": {"r²SCAN+rVV10": -3.24, "optB88-vdW": -2.55, "rev-vdW-DF2": -2.73, "RPBE": -1.32}, "agreement": "The slab's 3 methods with dispersion agree on the sign, and span 0.69 eV, or 21% of r²SCAN+rVV10's value. RPBE, without dispersion, has the same sign as r²SCAN+rVV10."}], "states": [{"state": "the path's start", "is": "a minimum", "energy_eV": -2.43, "lengths_Å": {"C65–H71": 1.11, "H71–W64": 2.35, "C65–W64": 3.11}, "bonded_neighbours_Å": {"W64": "10 W at 2.67 to 3.18", "C65": "H72 1.09, H70 1.09, H71 1.11, C66 1.50", "H71": "C65 1.11"}, "bader_charges_e": {"W64": 0.01, "C65": 0.01, "H71": -0.03, "sum over the atoms from the gas": -0.23}, "work_function_eV": 3.63, "dipole_e_Å": 0.91, "other_bonds_since_the_reactants": "W49–S67 and W61–S67 formed"}, {"state": "the saddle", "is": "a saddle", "energy_eV": -1.87, "lengths_Å": {"C65–H71": 1.49, "H71–W64": 1.83, "C65–W64": 2.45}, "imaginary_wavenumber_per_cm": 1100, "bonded_neighbours_Å": {"W64": "H71 1.83, C65 2.45, 10 W at 2.74 to 3.20", "C65": "H70 1.09, H72 1.09, C66 1.50, W64 2.45", "H71": "W64 1.83"}, "bader_charges_e": {"W64": 0.26, "C65": -0.21, "H71": -0.16, "sum over the atoms from the gas": -0.56}, "work_function_eV": 3.72, "dipole_e_Å": 0.85, "other_bonds_since_the_reactants": "W49–S67 and W61–S67 formed"}, {"state": "the path's end", "is": "a minimum", "energy_eV": -2.9, "lengths_Å": {"C65–H71": 2.74, "H71–W64": 1.91, "C65–W64": 2.28}, "bonded_neighbours_Å": {"W64": "H71 1.91, C65 2.28, 10 W at 2.67 to 3.21", "C65": "H70 1.09, H72 1.13, C66 1.53, W64 2.28, W60 2.57", "H71": "W64 1.91, W52 2.01, W63 2.05"}, "bader_charges_e": {"W64": 0.44, "C65": -0.36, "H71": -0.49, "sum over the atoms from the gas": -1.14}, "work_function_eV": 3.77, "dipole_e_Å": 0.82, "other_bonds_since_the_reactants": "W49–S67, W52–H71, W60–C65, W61–S67 and W63–H71 formed"}, {"state": "the settled product", "bonded_neighbours_Å": {"W64": "C65 2.29, 10 W at 2.72 to 3.24", "C65": "H72 1.10, H70 1.14, C66 1.53, W64 2.29, W52 2.50", "H71": "W63 1.91, W51 2.04, W62 2.04"}, "bader_charges_e": {"W64": 0.25, "C65": -0.39, "H71": -0.5}, "work_function_eV": 3.73, "dipole_e_Å": 0.84}], "vibrations_at_its_top": {"method": "r²SCAN+rVV10, harmonic, with imaginary wavenumbers written as negative", "moving_atoms": "C4H10S", "zero_point_energy_less_the_reactants_eV": -0.16, "wavenumbers_per_cm": [3101, 3100, 3086, 3081, 3058, 3025, 3021, 3003, 2968, 1732, 1476, 1472, 1439, 1422, 1418, 1395, 1266, 1254, 1241, 1185, 1103, 1058, 1030, 1025, 1011, 974, 838, 774, 738, 626, 616, 527, 399, 366, 321, 276, 235, 214, 166, 163, 135, 110, 65, 64, -1102]}, "positions_Å": {"the saddle": "W49 3.69 5.18 12.70; W61 0.88 5.20 12.71; W64 1.83 2.57 12.73; C65 1.93 2.61 15.17; C66 2.38 3.86 15.86; S67 2.29 5.28 14.67; C68 2.33 6.66 15.88; C69 0.97 6.94 16.49; H70 2.31 1.71 15.66; H71 3.00 2.57 14.14; H72 0.84 2.54 15.15; H73 1.76 4.13 16.71; H74 3.43 3.82 16.17; H75 2.69 7.52 15.31; H76 3.09 6.39 16.61; H77 0.59 6.09 17.05; H78 1.04 7.79 17.16; H79 0.24 7.18 15.71", "the settled product": "W49 3.71 5.18 12.66; W51 5.48 -0.02 12.66; W52 4.55 2.55 12.70; W61 0.90 5.18 12.71; W62 0.02 7.74 12.66; W63 2.72 -0.03 12.64; W64 1.83 2.55 12.69; C65 3.00 2.40 14.65; C66 2.49 3.50 15.59; S67 2.35 5.06 14.64; C68 2.29 6.29 16.00; C69 0.99 6.23 16.78; H70 4.14 2.45 14.72; H71 3.99 -0.89 13.76; H72 2.80 1.44 15.13; H73 1.49 3.26 15.96; H74 3.16 3.69 16.43; H75 2.41 7.25 15.49; H76 3.18 6.11 16.61; H77 0.98 7.03 17.52; H78 0.14 6.37 16.11; H79 0.88 5.28 17.30"}}, {"sort": "scission of its C–S bond", "equation": "Et₂S → C₂H₅S* + C₂H₅*", "reacting_bonds": {"where_the_path's_search_began": "over one W atom", "bonds_to_break": ["C66–S67"], "pairs_that_the_search_drew_together": ["C66–W52", "S67–W52"]}, "outcome": "One saddle was found on the path.", "values": [{"quantity": "barrier, from the bound molecule to the highest saddle", "eV": {"r²SCAN+rVV10": 0.78, "optB88-vdW": 0.86, "rev-vdW-DF2": 0.81, "RPBE": 0.98}, "agreement": "The slab's 3 methods with dispersion span 0.08 eV, or 10% of r²SCAN+rVV10's value."}, {"quantity": "energy of the highest saddle, from the reactants apart", "eV": {"r²SCAN+rVV10": -1.71, "optB88-vdW": -1.24, "rev-vdW-DF2": -1.35, "RPBE": -0.03}, "agreement": "The slab's 3 methods with dispersion agree on the sign, and span 0.47 eV, or 27% of r²SCAN+rVV10's value."}, {"quantity": "reaction energy with all the products on the surface, from the reactants apart", "eV": {"r²SCAN+rVV10": -3.75, "optB88-vdW": -3.04, "rev-vdW-DF2": -3.23, "RPBE": -1.86}, "agreement": "The slab's 3 methods with dispersion agree on the sign, and span 0.71 eV, or 19% of r²SCAN+rVV10's value. RPBE, without dispersion, has the same sign as r²SCAN+rVV10."}], "states": [{"state": "the saddle", "is": "a saddle", "energy_eV": -1.71, "lengths_Å": {"C66–S67": 2.26, "C66–W52": 2.61, "S67–W52": 2.55}, "imaginary_wavenumber_per_cm": 325, "bonded_neighbours_Å": {"W52": "S67 2.55, C66 2.61, 10 W at 2.71 to 3.22", "C66": "H74 1.09, H73 1.11, C65 1.50, S67 2.26, W52 2.61", "S67": "C68 1.87, C66 2.26, W51 2.38, W56 2.38, W52 2.55"}, "bader_charges_e": {"W52": 0.25, "C66": -0.22, "S67": -0.59, "sum over the atoms from the gas": -0.65}, "work_function_eV": 3.84, "dipole_e_Å": 0.77, "other_bonds_since_the_reactants": "W51–S67 and W56–S67 formed"}, {"state": "the path's end", "is": "a minimum", "energy_eV": -3.75, "lengths_Å": {"C66–S67": 4.33, "C66–W52": 2.29, "S67–W52": 3.37}, "bonded_neighbours_Å": {"W52": "C66 2.29, 10 W at 2.66 to 3.17", "C66": "H74 1.12, H73 1.14, C65 1.53, W52 2.29, W64 2.42, W49 2.44", "S67": "C68 1.86, W55 2.41, W51 2.43, W56 2.44"}, "bader_charges_e": {"W52": 0.25, "C66": -0.5, "S67": -0.73, "sum over the atoms from the gas": -1.19}, "work_function_eV": 3.66, "dipole_e_Å": 0.89, "other_bonds_since_the_reactants": "W49–C66, W49–H73, W51–S67, W55–S67, W56–S67, W64–C65, W64–C66 and W64–H72 formed"}]}], "rates": {"about": "Rates are by transition-state theory, from each named method's energies on r²SCAN+rVV10's structures, with a value for each temperature. The spread is the range of the methods' logarithms. rev-vdW-DF2 and optB88-vdW are close kin, so their agreement shows little. Gases are ideal, with their translation, rigid rotation, symmetry number and spin. Calculated vibrations are r²SCAN+rVV10's harmonic ones, of the whole molecule and of the surface's light atoms that it engages. A small imaginary one counts as real, and any under 50 cm⁻¹ is raised to that. Estimated vibrations come from a rule of ours, which turns a gas's rigid motions into soft vibrations and is fitted to calculated ones, so their prefactors are only typical ones. On 919 calculated states, most of them outside that fit, it misses the free energy's thermal part by 12% on average (about 13-fold in a rate at 280 °C), and by far more with bulky ligands, so it's shifted to match a like calculated state where there is one. Every site is taken to cover 0.2 nm², to match the calculated one, to ignore its neighbours and to trap each molecule that strikes it while it's empty. Desorption follows from that by detailed balance. “At once” marks a constant over kT/h, about 10¹³ s⁻¹, where this theory fails and no spread is given. A reaction's rate is how fast an unreacted site is converted for good, if that were its only reaction. A product can fall back until its by-product leaves, or until a further step uses it up, which is assumed to take a second. Only the time that a site spends unreacted is counted, so a rate can exceed that step's. An H atom that splits off an arriving molecule on a metal is assumed not to return. The rate includes the wait for a molecule, so it can't exceed the collisions, and methods that all reach that limit may still differ on the barrier. Tunnelling, other conformers and a weakly bound molecule's free gliding are left out, so the spread isn't the whole error. These are single steps on an ideal face, and not rates of growth.", "celsius": [150, 250, 350, 450], "gas_pressure_Pa": 10, "log10_collisions_with_a_site_per_second": [4.4, 4.4, 4.3, 4.3], "the_whole_molecule": {"vibrations": "calculated", "entropy_of_adsorption_J_per_mol_K_at_250_C_and_1_bar": -176, "desorption": {"log10_prefactor_per_second_at_250_C": 17.4, "arrhenius_activation_energy_eV_at_250_C": {"r²SCAN+rVV10": 2.41, "rev-vdW-DF2": 2.08, "optB88-vdW": 2.03}, "log10_rate_constant_per_second": {"r²SCAN+rVV10": [-11.3, -5.8, -2.1, 0.6], "rev-vdW-DF2": [-7.4, -2.7, 0.5, 2.8], "optB88-vdW": [-6.8, -2.1, 1.0, 3.2], "spread": [4.5, 3.7, 3.1, 2.6]}}, "log10_share_of_sites_taken_if_it_did_not_react": {"r²SCAN+rVV10": [0.0, 0.0, 0.0, 0.0], "rev-vdW-DF2": [0.0, 0.0, 0.0, 0.0], "optB88-vdW": [0.0, 0.0, 0.0, 0.0], "spread": [0.0, 0.0, 0.0, 0.0]}}, "reactions": [{"equation": "Et₂S → C₄H₉S* + H*, by C–H scission", "vibrations": "calculated", "over_its_transition_state_from_the_bound_molecule": {"log10_prefactor_per_second_at_250_C": 12.2, "arrhenius_activation_energy_eV_at_250_C": {"r²SCAN+rVV10": 0.47, "rev-vdW-DF2": 0.5, "optB88-vdW": 0.59}, "log10_rate_constant_per_second": {"r²SCAN+rVV10": [6.5, 7.6, 8.3, 8.9], "rev-vdW-DF2": [6.3, 7.4, 8.2, 8.7], "optB88-vdW": [5.1, 6.4, 7.4, 8.0], "spread": [1.4, 1.2, 0.9, 0.9]}}, "log10_reverse_rate_constant_per_second": {"r²SCAN+rVV10": [-3.0, 0.2, 2.3, 3.9], "rev-vdW-DF2": [-1.1, 1.7, 3.6, 5.0], "optB88-vdW": [-0.8, 1.9, 3.8, 5.2], "spread": [2.2, 1.7, 1.5, 1.3]}, "log10_chance_that_a_colliding_molecule_reacts_before_it_leaves": {"r²SCAN+rVV10": [0.0, 0.0, 0.0, 0.0], "rev-vdW-DF2": [0.0, 0.0, 0.0, 0.0], "optB88-vdW": [0.0, 0.0, 0.0, 0.0], "spread": [0.0, 0.0, 0.0, 0.0]}, "log10_rate_per_site_per_second_if_it_were_the_only_reaction": {"r²SCAN+rVV10": [4.4, 4.4, 4.3, 4.3], "rev-vdW-DF2": [4.4, 4.4, 4.3, 4.3], "optB88-vdW": [4.3, 4.4, 4.3, 4.3], "spread": [0.1, 0.0, 0.0, 0.0]}}, {"equation": "Et₂S → C₂H₅S* + C₂H₅*", "vibrations": "calculated and estimated", "over_its_transition_state_from_the_bound_molecule": {"log10_prefactor_per_second_at_250_C": 13.0, "log10_rate_constant_per_second": {"r²SCAN+rVV10": [4.4, 6.0, 7.2, 8.0], "rev-vdW-DF2": [4.0, 5.7, 6.9, 7.8], "optB88-vdW": [3.3, 5.2, 6.5, 7.4], "spread": [1.1, 0.8, 0.7, 0.6]}}, "log10_rate_per_site_per_second_if_it_were_the_only_reaction": {"r²SCAN+rVV10": [4.1, 4.4, 4.3, 4.3], "rev-vdW-DF2": [3.9, 4.4, 4.3, 4.3], "optB88-vdW": [3.3, 4.3, 4.3, 4.3], "spread": [0.8, 0.1, 0.0, 0.0]}}]}, "run_times": ["placing of the adsorbate's starts, by geometry alone: 4 s on 4 vCPUs (AMD EPYC).", "relaxations with a learned potential, and not DFT, 2 runs (79 atoms): 2 to 24 s each on one shared H100.", "anneals by molecular dynamics, and relaxations with a learned potential, and not DFT, 3 runs (79 atoms): 31 to 64 s each on one shared H100.", "search for poses with the learned potential PET-MAD-S 1.6.0 and D3 (79 atoms): 1,190 s on 16 vCPUs (AMD EPYC).", "r²SCAN+rVV10 relaxation, with the learned potential PET-MAD choosing the steps, 7 runs (64 to 79 atoms): 89 to 359 s each on 16 vCPUs (AMD EPYC, Intel Xeon).", "r²SCAN+rVV10 single point, with a search for lower electronic states, 9 runs (64 to 79 atoms): 486 to 1,168 s each on 16 vCPUs (AMD EPYC, Intel Xeon).", "r²SCAN+rVV10 relaxation of a molecule in the DFT code, with the learned potential PET-MAD choosing the steps (15 atoms): 19 s on 8 vCPUs (AMD EPYC).", "r²SCAN+rVV10 single point of a molecule in the DFT code, with a search for lower electronic states (15 atoms): 21 s on 8 vCPUs (AMD EPYC).", "search for the step's paths with the learned potential PET-MAD and D3(BJ), 2 runs (79 atoms): 2,327 to 2,892 s each on 16 vCPUs (AMD EPYC, Intel Xeon).", "r²SCAN+rVV10 search for saddles and their ends in the DFT code, with the learned potential PET-MAD choosing the steps, 2 runs (79 atoms): 3,725 to 3,906 s each on 16 vCPUs (AMD EPYC).", "rev-vdW-DF2 single point, with a search for lower electronic states, 3 runs (64 to 79 atoms): 253 to 556 s each on 16 vCPUs (AMD EPYC, Intel Xeon).", "optB88-vdW single point, with a search for lower electronic states, 3 runs (64 to 79 atoms): 310 to 475 s each on 16 vCPUs (AMD EPYC).", "RPBE single point, with a search for lower electronic states, 3 runs (64 to 79 atoms): 242 to 456 s each on 16 vCPUs (AMD EPYC).", "rev-vdW-DF2 single point of a molecule in the DFT code, with a search for lower electronic states (15 atoms): 21 s on 8 vCPUs (AMD EPYC).", "optB88-vdW single point of a molecule in the DFT code, with a search for lower electronic states (15 atoms): 21 s on 8 vCPUs (AMD EPYC).", "RPBE single point of a molecule in the DFT code, with a search for lower electronic states (15 atoms): 13 s on 8 vCPUs (AMD EPYC).", "rev-vdW-DF2 single points on 3 structures in the DFT code, with a search for lower electronic states, 2 runs (79 atoms): 1,058 to 1,215 s each on 16 vCPUs (AMD EPYC, Intel Xeon).", "optB88-vdW single points on 3 structures in the DFT code, with a search for lower electronic states, 2 runs (79 atoms): 1,149 to 1,906 s each on 16 vCPUs (Intel Xeon).", "RPBE single points on 3 structures in the DFT code, with a search for lower electronic states, 2 runs (79 atoms): 1,317 to 1,540 s each on 16 vCPUs (AMD EPYC).", "r²SCAN+rVV10 force constants by finite differences in the DFT code, 9 runs (64 to 79 atoms): 469 to 3,601 s each on 16 vCPUs (AMD EPYC, Intel Xeon).", "r²SCAN+rVV10 force constants by finite differences in the DFT code (15 atoms): 501 s on 8 vCPUs (AMD EPYC)."]}